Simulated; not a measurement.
{"formula": "LaCuO3", "space_group": "Ama2", "property": "lattice thermal conductivity", "of": {"temperature_K": 300}, "method": {"name": "the phonons' Boltzmann equation with three-phonon, four-phonon and isotope scattering, and wave-like tunnelling between branches, on forces from r²SCAN", "program": "The DFT code, phono3py 4.13 and FourPhonon 1.3, with our own scripts for the force constants", "known_error": "In our test of r²SCAN near 300 K on 44 crystals that are bonded in three dimensions, it lay typically 13% above single crystals' measured values and 50% above polycrystals', and one in ten was off by a factor of 2."}, "notes": ["The crystal is taken as perfectly ordered, and any mixing of its elements on one kind of site, as in a solid solution, would usually lower the conductivity, and greatly if their masses differ widely.", "The conductivity is a mean over directions, for the perfect lattice as it is at 0 K, whether or not that survives to this temperature.", "The force constants were fitted to the forces in 142 randomly displaced supercells, with Born charges found by perturbation theory with r²SCAN.", "The strongest bonds set the cubic forces' share, which says little of a loosely held atom.", "The carriers' medians are weighted by the heat that each mode carries, and that of the free path needn't be the product of the other two. These medians follow whichever modes still carry the heat, so more scattering can raise them.", "Branches are counted from the lowest at each wavevector.", "The phonons' mesh has 1,170 wavevectors, and a listed mode's share of the heat is that of all its equivalent wavevectors together. The modes nearest Γ also stand for the longer waves that the mesh misses, so their shares, and those of the lowest frequencies, depend on the mesh.", "Tunnelling between branches is in the conductivity, and is left out of the shares of the heat and of the medians.", "The grains' walls are taken to scatter every phonon. The values by axis within one grain have the bulk crystal's tunnelling.", "An element's sites are numbered in the order in which the structure lists them.", "Wavevectors q are in the reciprocal axes of the conventional cell. After ≡ comes the shortest equivalent one.", "The remaining notes are on the crystal's structure and ground state.", "In our tests on oxides and fluorides of Cu or Ag that is beyond divalent, the gap in r²SCAN was typically 45 to 65% narrower than HSE06's, which may itself be too wide."], "structure": {"cell": {"a": 5.423, "b": 12.742, "c": 4.024}, "sites": [["La", "4b", 0.25, 0.1642, 0], ["Cu", "4b", 0.25, 0.4239, 0.1439], ["O", "4a", 0, 0, 0.8568], ["O", "8c", 0.0178, 0.3345, 0.9909]], "relaxed_in": "r²SCAN", "starting_structure": "a calculated one from the Alexandria database"}, "values": {"conductivity_W_per_m_K": 9.9, "conductivity_by_axis_W_per_m_K": {"a": 13, "b": 8.8, "c": 8.0}, "isotopically_pure_conductivity_W_per_m_K": 9.9, "conductivity_in_100_nm_grains_W_per_m_K": 5.3, "conductivity_by_axis_within_one_100_nm_grain_W_per_m_K": {"a": 7.1, "b": 4.7, "c": 4.3}, "frequency_below_which_heat_is_carried_in_100_nm_grains_cm-1": {"50%": 80, "90%": 218}, "percent_of_heat_by_the_lowest_three_branches_in_100_nm_grains": 71, "lattice_thermal_diffusivity_mm2_per_s": 4.2, "isochoric_heat_capacity_MJ_per_m3_K": 2.36, "heat_carriers": {"median_free_path_nm": 80, "median_speed_km_per_s": 2.9, "median_lifetime_ps": 23, "percent_of_heat_capacity_that_carries_half_the_heat": 0.66}, "frequency_below_which_heat_is_carried_cm-1": {"50%": 55, "90%": 139}, "percent_of_heat_by_frequency_cm-1": {"0 to 50": 43, "50 to 75": 24, "75 to 100": 14, "100 to 125": 7, "125 to 150": 3, "150 to 175": 1, "175 to 200": 1, "200 to 225": 1, "225 to 250": 0, "over 250": 5}, "percent_of_heat_by_branch": {"1": 24, "2": 31, "3": 28, "4": 3, "5": 3, "6": 1, "7 to 30": 9}, "modes_that_carry_the_most_heat": [{"branch": 3, "at": "q = (1/9, 0, 0)", "equivalent_wavevectors": 2, "frequency_cm-1": 47, "speed_km_per_s": 6.7, "lifetime_ps": 77, "percent_of_heat": 3.9}, {"branch": 3, "at": "q = (1/9, 1/5, 0)", "equivalent_wavevectors": 4, "frequency_cm-1": 54, "speed_km_per_s": 6.2, "lifetime_ps": 40, "percent_of_heat": 2.6}, {"branch": 2, "at": "q = (1/9, 1/5, 1/13)", "equivalent_wavevectors": 8, "frequency_cm-1": 37, "speed_km_per_s": 3.3, "lifetime_ps": 76, "percent_of_heat": 2.5}, {"branch": 3, "at": "q = (0, 1/5, 1/13)", "equivalent_wavevectors": 4, "frequency_cm-1": 46, "speed_km_per_s": 5.4, "lifetime_ps": 51, "percent_of_heat": 2.4}, {"branch": 3, "at": "q = (1/9, 1/5, 1/13)", "equivalent_wavevectors": 8, "frequency_cm-1": 62, "speed_km_per_s": 5.7, "lifetime_ps": 24, "percent_of_heat": 2.3}, {"branch": 2, "at": "q = (1/9, 0, 1/13)", "equivalent_wavevectors": 4, "frequency_cm-1": 29, "speed_km_per_s": 3.1, "lifetime_ps": 120, "percent_of_heat": 2.1}, {"branch": 3, "at": "q = (1/9, 0, 1/13)", "equivalent_wavevectors": 4, "frequency_cm-1": 54, "speed_km_per_s": 6.0, "lifetime_ps": 32, "percent_of_heat": 2.0}, {"branch": 3, "at": "q = (0, 0, 1/13)", "equivalent_wavevectors": 2, "frequency_cm-1": 33, "speed_km_per_s": 5.0, "lifetime_ps": 76, "percent_of_heat": 2.0}], "heat_capacity_weighted_anharmonic_linewidth_percent_of_frequency": 1.6, "cubic_forces_at_classical_thermal_displacements_percent_of_harmonic": 15, "four_phonon_percent_of_heat_carrying_phonons_scattering": 3, "tunnelling_percent_of_conductivity": 2}, "ground_state": {"method": "r²SCAN", "program": "dft", "energy_above_hull_meV_per_atom": 23, "magnetic_order": "none"}, "notes_on_the_results": {"notes": ["The conductivity would be 3% higher without four-phonon scattering, and unchanged in the relaxation-time approximation.", "Our own correction for the longest sound waves, which phono3py's mesh samples poorly, gives 14% of the conductivity.", "Tunnelling isn't calculated again for the mean values without four-phonon scattering, with one isotope of each element and in grains, but is held at 0.23 W/(m K).", "By the fitted force constants, the lowest optical mode at Γ is 110 cm⁻¹, moving the atoms mostly along c, with 92% of its kinetic energy on La; and the lowest mode of the waves that double the cell, at the zone-boundary point q = (0, 0, 1) ≡ (0, 1, 0), is 61 cm⁻¹, moving the atoms mostly along c, with 80% of its kinetic energy on La and 13% on O (12% on O2).", "A separate calculation of its harmonic spectrum, by frozen waves, found no imaginary mode at its own wavevectors.", "The remaining notes are on the crystal's structure and ground state.", "The crystal lies 23 meV per atom above another structure of this formula, a measured one (COD 1551940) in space group R-3c."]}, "run_times": {"this_property": ["Drawing of randomly displaced supercells: 2 s on 4 vCPUs (AMD EPYC).", "r²SCAN single point, 78 runs: from 9 s (50 atoms, 2×2×2 k-mesh) to 33 s (50 atoms, 3×3×3 k-mesh) on 16 vCPUs, summing to 18 min.", "r²SCAN single point, 68 runs: from 19 s (30 atoms, 12 k-points) to 37 s (40 atoms, 12 k-points) on 4 vCPUs (AMD EPYC), summing to 31 min.", "r²SCAN DFPT permittivity and Born charges with their ground state (10 atoms, 162 k-points, further k-points of its own for the field's response): 16 s on 16 vCPUs (AMD EPYC).", "phono3py and FourPhonon, phonon Boltzmann transport with three-phonon scattering and randomly sampled four-phonon processes, after a fit of force constants to given forces (10 atoms, 1,170 three-phonon q-points): 5.2 min on 16 vCPUs (Intel Xeon).", "Together these used 8.3 vCPU-hours."]}}